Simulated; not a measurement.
{"formula": "Ta2NbAu", "space_group": "Cmmm", "property": "relaxed structure and formation energy", "method": {"name": "r²SCAN", "program": "our DFT code", "known_error": "On alloys and other crystals with few anions or none in our tests, it missed measured formation enthalpies by 0.05 eV per atom and volumes by 1.5% on average. Its competing phases and elements may have used any of our builds. Put on one zero, their energies agreed within 0.13 meV per atom in nine of ten, but about one magnetic run in fifty ended in another state."}, "notes": ["A learned potential took the relaxation's first steps, and DFT finished it. No distortion of lower symmetry was looked for, except any that an order of spins or orbitals brings, so the crystal may be unstable against one.", "The values with spin–orbit coupling rest on a further run, with no atom moved. All the others leave it out. In our tests on six compounds, our DFT code and VASP differed by 0.01 eV per atom on average in the coupling's effect on the formation energy.", "The hull is built from a list of measured and predicted phases of these elements, in the same method. Most of those were relaxed by a learned potential and then loosely by DFT, which in a few left the potential's cell as it was.", "In our tests the cohesive energies of 22 transition metals missed by 0.4 eV per atom on average, and a compound carries its elements' errors in proportion.", "The states at the Fermi level are averaged over about 0.1 eV.", "The formation energy is relative to bcc Ta, bcc Nb and fcc Au.", "Our list of phases has no other structure of this formula, so none was compared."], "values": {"formation_energy_eV_per_atom": -0.055, "energy_above_hull_meV_per_atom": 70, "cohesive_energy_eV_per_atom": 6.5, "band_gap_eV": 0.0, "states_at_fermi_level_per_eV_per_atom": 0.7, "unenhanced_sommerfeld_coefficient_mJ_per_K2_per_mol_of_atoms": 1.64, "density_g_per_cm3": 15.28, "volume_Å3_per_atom": 17.7, "magnetic_order": "none", "formation_energy_with_spin_orbit_eV_per_atom": -0.069, "band_gap_with_spin_orbit_eV": 0.0, "states_at_fermi_level_with_spin_orbit_per_eV_per_atom": 0.72, "dimensions_of_bonding": 3, "is_polar": false, "nearest_neighbours_Å": {"Au–Au": 2.82, "Nb–Nb": 2.82, "Ta–Ta": 2.82}, "neighbours": {"Ta": "6 Ta (4 at 2.82 and 2 at 3.48 Å), 4 Au (2 at 2.87 and 2 at 3.18 Å) and 4 Nb (2 at 2.90 and 2 at 3.20 Å)", "Nb": "6 Nb (4 at 2.82 and 2 at 3.48 Å) and 8 Ta (4 at 2.90 and 4 at 3.20 Å)", "Au": "4 Au at 2.82 Å and 8 Ta (4 at 2.87 and 4 at 3.18 Å)"}, "lowest_mixture_of_other_formulas": [{"formula": "Ta2NbAu2", "space_group": "I4/mmm", "share_of_atoms": 0.422, "formation_energy_eV_per_atom": -0.18, "structure_is_from": "OQMD"}, {"formula": "Ta8Au", "space_group": "I4/mmm", "share_of_atoms": 0.357, "formation_energy_eV_per_atom": -0.062, "structure_is_from": "Alexandria"}, {"formula": "TaNb12Au3", "space_group": "Pmmm", "share_of_atoms": 0.221, "formation_energy_eV_per_atom": -0.121, "structure_is_by_analogy": true}], "energy_above_that_mixture_meV_per_atom": 70}, "structure": {"cell": {"a": 3.479, "b": 4.43, "c": 9.19}, "sites": [["Ta", "4k", 0, 0, 0.252], ["Nb", "2b", 0.5, 0, 0], ["Au", "2c", 0.5, 0, 0.5]], "relaxed_in": "r²SCAN", "before_relaxation": {"source": "a calculated one from the Alexandria database", "space_group": "Cmmm", "cell": {"a": 3.511, "b": 4.458, "c": 9.214}, "sites": [["Ta", "4k", 0, 0, 0.2511], ["Nb", "2b", 0.5, 0, 0], ["Au", "2c", 0.5, 0, 0.5]]}}, "notes_on_the_results": {"notes": ["No lower state came from starting with parallel or opposed spins."]}, "run_times": {"relaxation_and_ground_state": ["The learned potential PET-MAD, first guess at the structure, which DFT may not use (4 atoms): 14 s on 4 vCPUs (AMD EPYC).", "Our DFT code, r²SCAN single point, 12 runs: from 7 s (4 atoms, 484 k-points, light settings) to 38 s (8 atoms, 288 k-points, spin-polarised, light settings) on 4 vCPUs (Intel Xeon), summing to 3.4 min.", "Our DFT code, r²SCAN relaxation (4 atoms, 484 k-points, 6 steps): 15 s on 4 vCPUs (Intel Xeon).", "Our DFT code, r²SCAN relaxation (4 atoms, 2,888 k-points, 5 steps): 21 s on 16 vCPUs (Intel Xeon).", "Our DFT code, r²SCAN single point with band energies (4 atoms, 576 k-points, bands at 522 k-points): 36 s on 4 vCPUs (Intel Xeon).", "Our DFT code, r²SCAN single point with density of states (4 atoms, 2,000 k-points): 36 s on 4 vCPUs (Intel Xeon).", "Our DFT code, r²SCAN+SOC single point with density of states (4 atoms, 2,000 k-points): 15 s on 16 vCPUs (AMD EPYC).", "Together these used 30 vCPU-minutes."]}}